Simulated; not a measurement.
{"formula": "MnVSe4", "space_group": "P2/m", "property": "magnetic ground state among collinear orders", "method": {"name": "r²SCAN+rVV10", "program": "dft", "known_error": "On metals of V to Ni other than oxides and halides in our tests, it told rightly whether a magnet has a net moment or is an antiferromagnet in 82 of 96, made strong magnets' net moments 14% too large on average, and gave moments to 13 of 22 that have no magnetic order. Its competing phases and elements may have used any of our builds. Put on one zero, their energies agreed within 0.13 meV per atom in nine of ten, but about one magnetic run in fifty ended in another state."}, "notes": ["The moments are spins alone, and a site's is that within a sphere whose radius is about 0.4 of its atom's shortest bond.", "A label such as Se1 counts that element's sites, in the structure's order.", "The polarisation is averaged over about 0.1 eV.", "Moments that are too large can reverse the polarisation's sign, as they do in iron.", "In our tests, without rVV10, r²SCAN made most magnetic metals' net moments too large, a few by over half. A weak moment can be several times too large, and even a large one may not be real.", "Without a U, r²SCAN+rVV10 can turn an insulating sulfide or selenide with moments into a metal, as r²SCAN did GaV₄S₈ in our tests, though most such metals had no gap in HSE06 either."], "caution": "Some of these results are doubtful; see the notes after them.", "values": {"magnetic_order": "ferromagnetic", "kind_of_order_is_decided_in_this_method": false, "net_moment_μB_per_formula_unit": 4.16, "magnetisation_T": 0.39, "site_moments_μB": {"Mn": 3.29, "V": 1.42, "Se1": -0.19, "Se2": -0.16}, "spin_polarisation_at_fermi_level_percent": 63, "list_of_orders": [{"order": "parallel spins", "energy_meV_per_magnetic_atom": 0}, {"order": "spins opposed in none of the Mn–Mn pairs at 3.46 Å, none of the Mn–V pairs at 3.53 Å and all of the Mn–Mn pairs at 5.85 Å", "energy_meV_per_magnetic_atom": 3.0}, {"order": "spins opposed in half of the Mn–Mn pairs at 3.46 Å, 1/4 of the Mn–V pairs at 3.53 Å and all of the Mn–Mn pairs at 5.85 Å", "energy_meV_per_magnetic_atom": 71}, {"order": "spins opposed in all of the Mn–Mn pairs at 3.46 Å, half of the Mn–V pairs at 3.53 Å and all of the Mn–Mn pairs at 5.85 Å", "energy_meV_per_magnetic_atom": 89}, {"order": "Mn opposed to V (spins opposed in none of the Mn–Mn pairs at 3.46 Å, all of the Mn–V pairs at 3.53 Å and none of the Mn–Mn pairs at 5.85 Å)", "energy_meV_per_magnetic_atom": 97}]}, "structure": {"cell": {"a": 6.163, "b": 3.464, "c": 5.835, "beta": 89.46}, "sites": [["Mn", "1a", 0, 0, 0], ["V", "1e", 0.5, 0.5, 0], ["Se", "2m", 0.3321, 0, 0.7495], ["Se", "2n", 0.1632, 0.5, 0.2455]], "relaxed_in": "r²SCAN+rVV10", "starting_structure": "a calculated one from the Alexandria database"}, "ground_state": {"method": "r²SCAN+rVV10", "program": "dft", "energy_above_hull_meV_per_atom": 8}, "notes_on_the_results": {"notes": ["By their coarse meshes of k-points, the list's energies can be several meV off.", "The crystal's relaxation moved far from the starting structure.", "The magnetic order is undecided, since the lowest states are too close to rank with confidence. One of them has opposed spins and no net moment, and the values are for another.", "This is the lowest state found from 17 collinear starts. The list's distances and energies, per Mn or V atom, are from rougher runs with fewer k-points, on the structure relaxed from parallel spins. With the two compared states relaxed and with the full k-points, the best other state lies 3.4 meV per Mn or V atom higher. The list leaves out further states, from +78 up."]}}